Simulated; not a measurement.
{"formula": "Ca2RhPuO6", "space_group": "P2_1/c", "property": "electric field gradients and quadrupole couplings", "method": {"name": "r²SCAN+U (U = 1 eV on Pu)", "program": "dft", "known_error": "In our tests on 74 crystals, none a known magnet or with a U, 83 quadrupole couplings lay typically 10% from the measured ones, but small ones can be far off, and in four salts with nearly degenerate d orbitals Fe's Mössbauer splittings were mostly 1.6 to 3 times too large."}, "notes": ["The gradients are for atoms at rest. Vzz is the tensor's principal value of largest size. A coupling is the size of eQVzz/h, for the isotope's tabulated quadrupole moment Q (Stone, IAEA, INDC(NDS)-0833, 2021). A site's number counts its element's sites in the structure's order.", "Spin–orbit coupling is left out, which can move the gradients at and beside Pu. In our tests it moved some heavy elements' by next to nothing, and Bi's in Bi₂Se₃ by over half.", "The gradients are those of the magnetic state, whose order, uneven filling of the orbitals or slight distortion can give a site a gradient or an asymmetry that the structure's symmetry forbids. Where it makes a site's atoms differ, the largest is given. An NQR line leaves out the hyperfine field of that order, which would split it.", "The remaining notes are on the crystal's structure and ground state.", "r²SCAN+U can choose the wrong magnetic order, or give one to a crystal that really has none."], "caution": "The crystal's structure or ground state is in some doubt; see the notes after the results.", "values": {"sites": {"Ca": {"Vzz_1e21_V_per_m2": -2.49, "asymmetry": 0.56, "isotope": "43Ca", "quadrupole_coupling_size_MHz": 2.45, "highest_NQR_line_MHz": 0.509}, "Rh": {"Vzz_1e21_V_per_m2": 0.82, "asymmetry": 0.65}, "Pu": {"Vzz_1e21_V_per_m2": null}, "O1": {"Vzz_1e21_V_per_m2": 7.19, "asymmetry": 0.15, "Vzz_axis": "towards a neighbouring Rh", "isotope": "17O", "quadrupole_coupling_size_MHz": 4.45, "highest_NQR_line_MHz": 1.33}, "O2": {"Vzz_1e21_V_per_m2": 6.84, "asymmetry": 0.06, "Vzz_axis": "towards a neighbouring Rh", "isotope": "17O", "quadrupole_coupling_size_MHz": 4.23, "highest_NQR_line_MHz": 1.27}, "O3": {"Vzz_1e21_V_per_m2": 6.84, "asymmetry": 0.12, "Vzz_axis": "towards a neighbouring Rh", "isotope": "17O", "quadrupole_coupling_size_MHz": 4.23, "highest_NQR_line_MHz": 1.27}}}, "structure": {"cell": {"a": 5.565, "b": 5.761, "c": 9.531, "beta": 124.03}, "sites": [["Ca", "4e", 0.2243, 0.0578, 0.7458], ["Rh", "2a", 0, 0, 0], ["Pu", "2d", 0.5, 0, 0.5], ["O", "4e", 0.1342, 0.2058, 0.4438], ["O", "4e", 0.2334, 0.7005, 0.4402], ["O", "4e", 0.3549, 0.0428, 0.2423]], "relaxed_in": "r²SCAN+U (U = 1 eV on Pu)", "starting_structure": "a calculated one from the Alexandria database"}, "ground_state": {"method": "r²SCAN+U", "program": "dft", "energy_above_hull_meV_per_atom": 53, "magnetic_order": "ferromagnetic"}, "notes_on_the_results": {"notes": ["In 10²¹ V/m², Vzz comes out as +16.9 (asymmetry 0.57) at Pu. That isn't given as a value, since the f shell may be partly filled, and this calculation can't be relied on for which of its orbitals are filled.", "By Löwdin's projections, O1's p orbital along the axis of Vzz holds 1.51 electrons, and the two across it 1.69 each on average; O2's p orbital along the axis of Vzz holds 1.51 electrons, and the two across it 1.68 each on average; O3's p orbital along the axis of Vzz holds 1.51 electrons, and the two across it 1.68 each on average. These counts move charge from anions to cations, so they compare only between sites with like neighbours, and to about 0.03 electron. In our tests an imbalance of under 0.2 electron followed the gradient poorly.", "The remaining notes are on the crystal's structure and ground state.", "The ground state's moments on plutonium are the spins alone, without the orbital moments that spin–orbit coupling brings. The real moments on plutonium, and their order, may be quite different, or they may vanish.", "The electrons with a U may settle in several states, and this is the lowest that a search found in this cell."]}, "run_times": {"this_property": ["r²SCAN+U single point with electric field gradients (20 atoms, 192 k-points, spin-polarised): 91 s on 16 vCPUs (Intel Xeon).", "r²SCAN+U single point (20 atoms, 192 k-points, spin-polarised): 2.3 min on 16 vCPUs (Intel Xeon).", "Together these used 61 vCPU-minutes."]}}